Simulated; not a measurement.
{"formula": "TeSe", "space_group": "P2_12_12_1", "property": "band gap under pressure", "method": {"name": "r²SCAN+rVV10, from cells of slightly less and more volume with the shape and atoms relaxed, at 0 K", "program": "dft", "known_error": "In our tests of r²SCAN on nine mostly stiff crystals without moments, the gap's dE/d ln V was on average 1.0 eV from the measured one and its dE/dP 7 meV per GPa, though a soft crystal's error per GPa can be many times that."}, "notes": ["Its molecules, chains or layers are only weakly bound to one another, so the modulus, and any slope per GPa, is rough.", "The slopes leave out spin–orbit coupling, which can change them.", "The remaining notes are on the crystal's structure and ground state.", "Without spin–orbit coupling, a narrow gap in r²SCAN+rVV10 of a compound of Sb, Te, Hg or Tl can be too wide as well as too narrow."], "structure": {"cell": {"a": 6.695, "b": 7.568, "c": 11.015}, "sites": [["Te", "4a", 0.2242, 0.0316, 0.396], ["Te", "4a", 0.2333, 0.6391, 0.1926], ["Se", "4a", 0.0915, 0.5733, 0.5513], ["Se", "4a", 0.1206, 0.0679, 0.6167]], "relaxed_in": "r²SCAN+rVV10", "starting_structure": "a calculated one from the Alexandria database"}, "values": {"gap_slope_with_pressure_meV_per_GPa": -327, "gap_slope_with_log_volume_eV": 3.18, "least_direct_gap_slope_with_log_volume_eV": 2.53, "hydrostatic_bulk_modulus_GPa": 9.7}, "ground_state": {"method": "r²SCAN+rVV10", "program": "dft", "energy_above_hull_meV_per_atom": 83, "band_gap_eV": 0.88, "band_gap_with_spin_orbit_eV": 0.83, "magnetic_order": "none"}, "notes_on_the_results": {"notes": ["With 2% less and more volume (steps of 0.02 in ln V), and the shape and atoms relaxed, the pressure changes by +0.21 and −0.18 GPa, which is a bulk modulus of 9.7 GPa. Each 1% of volume changes a by 0.32%, b by 0.59% and c by 0.09%.", "The r²SCAN+rVV10 gap changes by −67 meV when squeezed and by +60 meV when stretched, so dE/d ln V is 3.18 eV and dE/dP is −326.9 meV per GPa.", "The least direct gap changes by −54 meV when squeezed and by +47 meV when stretched, so its dE/d ln V is 2.53 eV and its dE/dP is −260.3 meV per GPa.", "The remaining notes are on the crystal's structure and ground state.", "Another structure of this formula, one from the Materials Project in space group P1, lies 81 meV per atom below the crystal."]}, "run_times": {"this_property": ["r²SCAN+rVV10 relaxation in a fixed cell, 8 runs (16 atoms, 72 k-points): from 13 s (1 step) to 1.7 min (8 steps) on 16 vCPUs, summing to 6.7 min.", "r²SCAN+rVV10 single point with band energies, 3 runs (16 atoms, 54 k-points, bands at 36 k-points): 18 to 56 s each on 16 vCPUs, summing to 92 s.", "Together these used 2.2 vCPU-hours."]}}